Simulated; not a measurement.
{"formula": "CaLaCoNbO6", "space_group": "Pc", "property": "band gap and magnetic moments under pressure", "method": {"name": "r²SCAN+U (U = 2.3 eV on Co), from cells of slightly less and more volume with the shape and atoms relaxed, at 0 K", "program": "dft", "known_error": "In our tests of r²SCAN on nine mostly stiff crystals without moments, the gap's dE/d ln V was on average 1.0 eV from the measured one and its dE/dP 7 meV per GPa, though a soft crystal's error per GPa can be many times that, and those tests say nothing of a magnet's slopes."}, "notes": ["The remaining notes are on the crystal's structure and ground state.", "In our tests on oxides, the gap in r²SCAN with a U missed measured ones by 0.5 eV on average, and was about as often too wide as too narrow.", "r²SCAN+U can choose the wrong magnetic order, or give one to a crystal that really has none."], "structure": {"cell": {"a": 5.535, "b": 5.682, "c": 9.631, "beta": 124.93}, "sites": [["Ca", "2a", 0, 0.1965, 0], ["La", "2a", 0.4733, 0.2961, 0.4967], ["Co", "2a", 0.2339, 0.2513, 0.7484], ["Nb", "2a", 0.7329, 0.2464, 0.2465], ["O", "2a", 0.0649, 0.0468, 0.2926], ["O", "2a", 0.3978, 0.4435, 0.2018], ["O", "2a", 0.4852, 0.0361, 0.6982], ["O", "2a", 0.5884, 0.2768, 0.0056], ["O", "2a", 0.8895, 0.2168, 0.4907], ["O", "2a", 0.9784, 0.4652, 0.8007]], "relaxed_in": "r²SCAN+U (U = 2.3 eV on Co)", "starting_structure": "a calculated one from the Materials Project"}, "values": {"gap_slope_with_pressure_meV_per_GPa": -19.6, "gap_slope_with_log_volume_eV": 3.1, "least_direct_gap_slope_with_log_volume_eV": 3.17, "log_moment_slope_with_log_volume": 0.01, "hydrostatic_bulk_modulus_GPa": 158}, "ground_state": {"method": "r²SCAN+U", "program": "dft", "energy_above_hull_meV_per_atom": 0, "band_gap_eV": 3.04, "magnetic_order": "antiferromagnetic"}, "notes_on_the_results": {"notes": ["With 2% less and more volume (steps of 0.02 in ln V), and the shape and atoms relaxed, in the same magnetic order, the pressure changes by +3.31 and −3.02 GPa, which is a bulk modulus of 158 GPa. Each 1% of volume changes a by 0.30%, b by 0.36% and c by 0.33%, and the angles too.", "The r²SCAN+U gap changes by −63 meV when squeezed and by +61 meV when stretched, so dE/d ln V is 3.10 eV and dE/dP is −19.6 meV per GPa.", "The least direct gap changes by −65 meV when squeezed and by +62 meV when stretched, so its dE/d ln V is 3.17 eV and its dE/dP is −20.0 meV per GPa.", "The integral of the spin density's size, which is 0.30 μB per atom, changes by −0.03% when squeezed and by +0.02% when stretched, so d ln m/d ln V is 0.01."]}, "run_times": {"this_property": ["r²SCAN+U relaxation in a fixed cell, 9 runs (40 atoms, 80 k-points, spin-polarised): from 90 s (2 steps) to 3.9 min (5 steps) on 16 vCPUs (AMD EPYC), summing to 22 min.", "r²SCAN+U single point with band energies, 3 runs (40 atoms, 80 k-points, spin-polarised): from 96 s (bands at 38 k-points) to 2.1 min (bands at 74 k-points) on 16 vCPUs (AMD EPYC), summing to 5.8 min.", "Together these used 7.5 vCPU-hours."]}}